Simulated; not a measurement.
{"material": "GaN with Ca on 16.7% of the cation sites and Si on 16.7% of the cation sites, as a (0001) film at -2% biaxial strain", "series": ["GaN with 8 X on cation sites and 8 Si on cation sites, in a cell of 48 formula units, as a film at -2% strain: the element X changes", "GaN with 8 Ca on cation sites and 8 X on cation sites, in a cell of 48 formula units, as a film at -2% strain: the element X changes", "GaN with n Ca on cation sites and n Si on cation sites, in a cell of 48 formula units, as a film at -2% strain: the number n changes", "GaN with 8 Ca on cation sites and 8 Si on cation sites, in a cell of 48 formula units, as a film: the strain changes"], "method": "Plane-wave PAW DFT in our DFT code, with static nuclei, in a neutral periodic cell of 48 formula units, Ga32Ca8Si8N48. Structures were searched with the learned potential PET-MAD, which also proposed the steps, and relaxed on r²SCAN+rVV10's forces at the k-point (¼, ¼, ¼). Values in r²SCAN, PBEsol and LDA are each relaxed again in that functional, on its own lattice, and HSE06's are single points on the r²SCAN+rVV10 structures. Energies, gaps and charges are taken on four k-points that include Γ, after a search for lower electronic states, which also tries spin in the main method, and in the others if the gap is narrow. A gap is between the last filled and the first empty level there, a defect's included. The smooth cutoff is centred at 570 eV, or 510 eV in HSE06. The film is a bulk cell with no surfaces, whose plane is held at this strain from the same composition's stress-free wurtzite phase (positive is tensile). Its height is free. The cations are in one fixed quasi-random arrangement. Coordinations are Hoppe's effective ones, with their weighted bond lengths. The dopants' and vacancies' sites aren't searched again in the reversed state, so it can differ in energy. Uniform reversal is a climbing elastic band on which the columns of atoms along c are held in step. The atoms are otherwise free. A barrier is its top over the starting state. That top wasn't tested for a second unstable direction, so a lower way may lie beside it. The polarisation is half the charge that a reversal moves along c, by Berry phases. Those phases, and the images' and the reversed state's energies, are at (¼, ¼, ¼). The steepest slope is the field along c at which the band's own path would run downhill throughout. Nothing is relaxed in a field, so it only estimates the intrinsic coercive field. Real films switch by nuclei and moving walls, at lower fields. The free path holds no atoms, and its barrier depends on the cell's size. It was searched with PET-MAD, on which its way between the saddles rests. The other methods have only the saddle that is highest in the main one.", "known_errors": ["The checks against measurements give mean differences, for r²SCAN+rVV10 unless another method is named. Our marks were set beforehand. A value's is in brackets, and changes between compositions or stresses have to be within 50% of their size, with 80% going the right way.", "The polarisation, against the remanent one of AlScN, AlBN, AlYN, AlGdN, GaScN and ZnMgO films: 7% off on 15 values (mark 10%); the changes are 37% off; 6 of 6 go the right way. This met our marks.", "The steepest slope of a uniform reversal's energy against its polarisation, in stress-free cells, against alloy films' coercive fields: 4.0 times as large on 9 values (mark 50%). This missed our marks. In clamped AlScN it's 6 times. Films switch by nuclei and moving walls.", "That slope's relative changes, against those of coercive fields: the changes are 39% off; 12 of 14 go the right way. This met our marks.", "Barriers have no measured values. Other dopants weren't checked, nor the effects of vacancies.", "VASP's r²SCAN+rVV10 differs by 1% on 6 barriers (of 228 meV per formula unit on average).", "In undoped crystals, on 24 barriers (of 409 meV per formula unit on average), the differences from the RPA are 3% for r²SCAN+rVV10, 4% for r²SCAN, 8% for PBEsol, 4% for LDA and 2% for HSE06.", "The free path is searched twice, the second time harder, and the lower sound one is kept. ", "Our DFT code warns that the Berry phases' mesh is coarse, but 2×2×4 k-points changed 7 polarisations by 0.2% at most.", "Another quasi-random arrangement of the dopants changed 12 uniform barriers by 4% on average, and 19 meV per formula unit at most."], "starting_state": {"r²SCAN+rVV10": {"a_A": 3.169, "c_A": 5.276, "c_over_a": 1.665, "mean_u": 0.3744, "least_and_most_buckling_of_a_column_A": [0.33, 0.85], "volume_per_cation_site_A3": 22.94, "by_element": {"Ga": {"coordination": 3.8, "bond_A": 1.93, "bader_charge_e": 1.65}, "Ca": {"coordination": 4.0, "bond_A": 2.238, "bader_charge_e": 1.44}, "Si": {"coordination": 3.8, "bond_A": 1.762, "bader_charge_e": 3.14}, "N": {"coordination": 3.3, "bond_A": 1.89, "bader_charge_e": -1.86}}, "mean_stress_in_the_plane_GPa": -7.3}, "gap_eV": {"r²SCAN+rVV10": 1.88, "HSE06": 2.74}}, "uniform_reversal": {"by the layered hexagonal structure": {"motion": "Each buckled layer flattens, and buckles the other way.", "barrier_meV_per_formula_unit": {"r²SCAN+rVV10": 542.4, "r²SCAN": 524.4, "PBEsol": 508.6, "LDA": 535.4, "HSE06": 529.9}, "polarisation_uC_per_cm2": {"r²SCAN+rVV10": 135.9, "r²SCAN": 134.9, "PBEsol": 135.5, "LDA": 138.5}, "reversed_state's_energy_meV_per_formula_unit": {"r²SCAN+rVV10": -5.4, "r²SCAN": -5.0, "PBEsol": -5.1, "LDA": -5.8}, "no_field": "In r²SCAN+rVV10, r²SCAN, PBEsol and LDA the band takes another way, or is too irregular for one.", "r²SCAN+rVV10": {"anions'_mean_travel_against_the_cations_A": 1.328, "effective_charge_of_an_anion_over_that_travel_e": -2.93, "images": {"charge_switched_uC_per_cm2": [0.0, 0.0, 1.0, 6.4, 19.6, 35.3, 52.0, 68.7, 84.9, 99.8, 111.5, 118.0, 128.7, 146.1, 146.8, 147.1, 163.9, 175.8, 190.8, 207.2, 223.7, 239.6, 254.3, 265.3, 270.4, 271.5, 271.7], "energy_meV_per_formula_unit": [0.0, 7.3, 32.4, 88.2, 190.6, 299.5, 393.3, 457.9, 491.4, 504.1, 514.9, 527.6, 535.1, 542.2, 542.2, 542.2, 538.5, 529.9, 508.1, 459.9, 381.5, 281.6, 172.2, 79.9, 25.1, 1.0, -5.4], "largest_force_left_eV_per_A": 0.08}}, "top": {"r²SCAN+rVV10": {"a_A": 3.169, "c_A": 5.743, "c_over_a": 1.812, "mean_u": 0.5118, "least_and_most_buckling_of_a_column_A": [-0.1, -0.03], "volume_per_cation_site_A3": 24.97, "by_element": {"Ga": {"coordination": 3.3, "bond_A": 1.883, "bader_charge_e": 1.6}, "Ca": {"coordination": 4.5, "bond_A": 2.313, "bader_charge_e": 1.47}, "Si": {"coordination": 3.7, "bond_A": 1.742, "bader_charge_e": 3.11}, "N": {"coordination": 2.8, "bond_A": 1.85, "bader_charge_e": -1.83}}, "mean_stress_in_the_plane_GPa": -6.8}, "gap_eV": {"r²SCAN+rVV10": 1.03, "HSE06": 1.84}}}}, "lowest_free_path_found": {"search": "PET-MAD relaxed 10 paths, towards 1 reversed state. The one that was kept, by its r²SCAN+rVV10 top, began as the route by the layered hexagonal structure, taken by single columns. It has 21 high summits in PET-MAD, of which r²SCAN+rVV10 refined 1.", "barrier_meV_per_formula_unit": {"r²SCAN+rVV10": 85.8, "r²SCAN": 80.4, "PBEsol": 80.9, "LDA": 87.5, "HSE06": 78.3}, "r²SCAN+rVV10": {"barrier_eV_per_cell": 4.12, "barrier_over_the_lowest_uniform_one": 0.16, "columns_at_the_top": {"under a fifth of the way": 17, "on their way": 2, "over four fifths of the way": 5}}, "top": {"r²SCAN+rVV10": {"a_A": 3.169, "c_A": 5.397, "c_over_a": 1.703, "mean_u": 0.4339, "least_and_most_buckling_of_a_column_A": [-0.78, 0.88], "volume_per_cation_site_A3": 23.46, "by_element": {"Ga": {"coordination": 3.8, "bond_A": 1.925, "bader_charge_e": 1.65}, "Ca": {"coordination": 4.0, "bond_A": 2.267, "bader_charge_e": 1.44}, "Si": {"coordination": 3.8, "bond_A": 1.76, "bader_charge_e": 3.14}, "N": {"coordination": 3.2, "bond_A": 1.884, "bader_charge_e": -1.86}}, "mean_stress_in_the_plane_GPa": -6.9}, "gap_eV": {"r²SCAN+rVV10": 1.84, "HSE06": 2.67}}}, "changes": {"from": "GaN with Ca on 16.7% of the cation sites and Si on 16.7% of the cation sites, as a (0001) film at 0% biaxial strain", "the barrier to uniform reversal by the layered hexagonal structure, in meV per formula unit": {"r²SCAN+rVV10": 35.0, "r²SCAN": 22.3, "PBEsol": 33.9, "LDA": 43.7, "HSE06": 15.6, "methods_agree_on_the_sign": "yes"}, "the barrier on the lowest free path found, in meV per formula unit": {"r²SCAN+rVV10": -2.8, "r²SCAN": -4.6, "PBEsol": -1.2, "LDA": 1.0, "HSE06": -6.5, "methods_agree_on_the_sign": "too close to tell"}, "the polarisation that reverses by the layered hexagonal structure, in μC/cm²": {"r²SCAN+rVV10": 8.5, "r²SCAN": 8.2, "PBEsol": 8.5, "LDA": 8.9, "methods_agree_on_the_sign": "yes"}}, "r²SCAN+rVV10_structure_at_the_top_by_the_layered_hexagonal_structure": {"cell_A": [[9.506, 0.0, 0.0], [0.0, 10.976, 0.0], [0.0, 0.0, 11.486]], "fractional_positions": {"Ga": "0.9963 0.0034 0.9879; 0.1848 0.2616 0.9429; 0.0043 0.1630 0.1795; 0.0008 0.9823 0.4746; 0.1755 0.2480 0.4685; 0.0099 0.1747 0.7582; 0.1609 0.4317 0.6998; 0.9887 0.6655 0.1950; 0.1616 0.9112 0.2060; 0.0072 0.4857 0.4295; 0.9885 0.6714 0.7307; 0.1403 0.9061 0.7294; 0.3488 0.1634 0.2098; 0.5206 0.4279 0.1854; 0.5039 0.2668 0.5378; 0.2976 0.5161 0.9119; 0.4741 0.7138 0.0288; 0.5098 0.9101 0.1826; 0.5280 0.7442 0.4369; 0.4974 0.8828 0.8075; 0.8445 0.2699 0.9321; 0.6712 0.1721 0.2386; 0.6692 0.9834 0.5090; 0.8475 0.2369 0.4960; 0.6761 0.1634 0.7112; 0.8532 0.4324 0.7248; 0.6475 0.4579 0.9637; 0.8207 0.9180 0.1674; 0.6766 0.4827 0.4278; 0.8413 0.7348 0.4767; 0.6888 0.6829 0.7265; 0.8218 0.9309 0.8082", "Ca": "0.2019 0.4118 0.2056; 0.3182 0.0045 0.9945; 0.3429 0.9975 0.4401; 0.3328 0.1385 0.7119; 0.5070 0.4871 0.6878; 0.3384 0.7444 0.6293; 0.6307 0.0629 0.9827; 0.7800 0.7320 0.9838", "Si": "0.0074 0.4981 0.0169; 0.1480 0.7420 0.9851; 0.1520 0.7401 0.4022; 0.4915 0.2860 0.8687; 0.3506 0.6581 0.2690; 0.3310 0.4960 0.4700; 0.8374 0.4071 0.1947; 0.6699 0.6473 0.2247", "N": "0.9906 0.9955 0.2010; 0.1818 0.2206 0.1648; 0.0138 0.1519 0.4774; 0.1823 0.4119 0.4202; 0.9962 0.0086 0.7729; 0.1633 0.2748 0.7577; 0.0060 0.1763 0.9715; 0.1618 0.4260 0.9915; 0.9844 0.4915 0.1826; 0.1809 0.7272 0.2469; 0.0030 0.6545 0.4218; 0.1485 0.8891 0.4235; 0.0145 0.5120 0.7771; 0.1120 0.7627 0.6563; 0.0105 0.6539 0.0143; 0.1363 0.8848 0.0246; 0.3402 0.9918 0.2037; 0.5089 0.2579 0.2075; 0.3412 0.1811 0.5089; 0.5012 0.4325 0.4888; 0.3287 0.9382 0.7372; 0.5217 0.2711 0.7171; 0.3683 0.1902 0.9241; 0.4653 0.4399 0.8947; 0.3892 0.5115 0.2749; 0.4994 0.7382 0.2218; 0.3261 0.6654 0.4279; 0.5126 0.8864 0.5068; 0.2878 0.5220 0.6201; 0.5103 0.7151 0.7621; 0.2974 0.6675 0.9807; 0.5130 0.8767 0.9956; 0.6638 0.0051 0.2243; 0.8374 0.2545 0.2008; 0.6725 0.1583 0.5210; 0.8474 0.3953 0.4424; 0.6482 0.0077 0.7765; 0.8412 0.2611 0.7385; 0.6483 0.2727 0.9437; 0.8478 0.4337 0.9890; 0.6974 0.4834 0.2508; 0.8096 0.7411 0.1848; 0.6845 0.6570 0.3942; 0.8357 0.9004 0.4980; 0.7360 0.5394 0.6526; 0.8384 0.7646 0.7815; 0.6043 0.5897 0.0697; 0.8196 0.9382 0.9901"}}, "run_times": ["one route's r²SCAN+rVV10 relaxations and elastic bands in our DFT code, with starts and steps from PET-MAD (96 atoms): 2,974 s on 8 vCPUs (AMD EPYC 9755).", "a search for paths with PET-MAD, and its r²SCAN+rVV10 saddles in our DFT code, 2 runs (96 atoms): 3,627 to 8,293 s each on 16 vCPUs (AMD EPYC 9755, Intel Xeon Platinum 8124M).", "r²SCAN+rVV10 single points in our DFT code, with a search for lower electronic states and Bader charges (96 atoms): 617 s on 8 vCPUs (AMD EPYC 9755).", "the phases, bands and saddle relaxed again in r²SCAN, in our DFT code, with steps from PET-MAD (96 atoms): 1,511 s on 8 vCPUs (AMD EPYC 9755).", "r²SCAN single points in our DFT code, with a search for lower electronic states (96 atoms): 106 s on 8 vCPUs (AMD EPYC 9755).", "the phases, bands and saddle relaxed again in PBEsol, in our DFT code, with steps from PET-MAD (96 atoms): 1,210 s on 8 vCPUs (AMD EPYC 9755).", "PBEsol single points in our DFT code, with a search for lower electronic states (96 atoms): 78 s on 8 vCPUs (AMD EPYC 9755).", "the phases, bands and saddle relaxed again in LDA, in our DFT code, with steps from PET-MAD (96 atoms): 1,298 s on 8 vCPUs (AMD EPYC 9755).", "LDA single points in our DFT code, with a search for lower electronic states (96 atoms): 91 s on 8 vCPUs (AMD EPYC 9755).", "HSE06 single points in our DFT code, with a search for lower electronic states (96 atoms): 64 s on one H100.", "r²SCAN+rVV10 single points in our DFT code, with a search for lower electronic states and Berry phases (96 atoms): 1,160 s on 8 vCPUs (Intel Xeon Platinum 8124M).", "r²SCAN single points in our DFT code, with a search for lower electronic states and Berry phases (96 atoms): 590 s on 8 vCPUs (AMD EPYC 9755).", "PBEsol single points in our DFT code, with a search for lower electronic states and Berry phases (96 atoms): 314 s on 8 vCPUs (AMD EPYC 9755).", "LDA single points in our DFT code, with a search for lower electronic states and Berry phases (96 atoms): 366 s on 8 vCPUs (AMD EPYC 9755)."]}